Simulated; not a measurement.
{"formula": "ScRhO3", "space_group": "Cmcm", "property": "electric field gradients and quadrupole couplings", "method": {"name": "r²SCAN", "program": "dft", "known_error": "In our tests on 74 crystals, 83 quadrupole couplings of various elements lay typically 10% from the measured ones, and within 25% four times in five, though small ones can be far off."}, "notes": ["The gradients are for atoms at rest. Vzz is the tensor's principal value of largest size. A coupling is the size of eQVzz/h, for the isotope's tabulated quadrupole moment Q (Stone, IAEA, INDC(NDS)-0833, 2021). A site's number counts its element's sites in the structure's order.", "The remaining notes are on the crystal's structure and ground state.", "In our tests on compounds of Rh, Ir, Pd, Pt or Au with oxygen or a halogen, the gap in r²SCAN was typically 30 to 50% narrower than HSE06's, which may itself be too wide."], "caution": "The crystal's structure or ground state is in some doubt; see the notes after the results.", "structure": {"cell": {"a": 3.039, "b": 9.497, "c": 6.979}, "sites": [["Sc", "4c", 0, 0.2472, 0.25], ["Rh", "4a", 0, 0, 0], ["O", "4c", 0, 0.8968, 0.25], ["O", "8f", 0, 0.3586, 0.5549]], "relaxed_in": "r²SCAN", "starting_structure": "a calculated one from the Alexandria database"}, "values": {"sites": {"Sc": {"Vzz_1e21_V_per_m2": -3.09, "asymmetry": 0.79, "Vzz_axis": "along a", "isotope": "45Sc", "quadrupole_coupling_size_MHz": 16.4, "highest_NQR_line_MHz": 3.28}, "Rh": {"Vzz_1e21_V_per_m2": -8.62, "asymmetry": 0.75}, "O1": {"Vzz_1e21_V_per_m2": -7.29, "asymmetry": 0.69, "isotope": "17O", "quadrupole_coupling_size_MHz": 4.52, "highest_NQR_line_MHz": 1.26}, "O2": {"Vzz_1e21_V_per_m2": -8.75, "asymmetry": 0.29, "isotope": "17O", "quadrupole_coupling_size_MHz": 5.42, "highest_NQR_line_MHz": 1.6}}}, "ground_state": {"method": "r²SCAN", "program": "dft", "energy_above_hull_meV_per_atom": 42, "magnetic_order": "none"}, "notes_on_the_results": {"notes": ["The remaining notes are on the crystal's structure and ground state.", "Another structure of this formula, one from the Materials Project in space group P2_1/c, lies 40 meV per atom below the crystal."]}, "run_times": {"this_property": ["r²SCAN single point with electric field gradients (10 atoms, 384 k-points): 11 s on 4 vCPUs (Intel Xeon)."]}}